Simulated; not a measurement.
{"formula": "Rb5O2Br", "space_group": "Cmcm", "property": "effective masses", "method": {"name": "r²SCAN+rVV10 without spin–orbit coupling or phonons, as the bare bands' conductivity masses, averaged over each edge's carriers at 300 K", "program": "The DFT code and BoltzTraP2 26.3.1"}, "notes": ["A carrier's mass is the harmonic mean over directions.", "The distance to the next band is the least at one k-point, among the states within 0.1 eV of the edge.", "Values are capped at 50 mₑ. A heavier mass is only rough, and the interpolation's noise can make it far too light.", "Coordinates of k are in the reciprocal axes of the conventional cell."], "caution": "Some of these results are doubtful; see the notes after them.", "values": {"electron_mass_mₑ": 0.42, "electron_masses_by_direction_mₑ": {"along b": 0.35, "along c": 0.46, "along a": 0.47}, "electron_density_of_states_mass_mₑ": 0.41, "effective_density_of_conduction_states_at_300_K_per_cm3": 6.6e+18, "conduction_bottom_at": "Γ", "distance_to_the_next_conduction_band_eV": 0.63, "hole_mass_mₑ": 5.2, "hole_masses_by_direction_mₑ": {"along a": 2.4, "along c": 7.1, "along b": "over 50"}, "hole_density_of_states_mass_mₑ": 11, "effective_density_of_valence_states_at_300_K_per_cm3": 9.1e+20, "valence_top_at": "zone-boundary point k = (0, 1, 0)", "distance_to_the_next_valence_band_eV": 0.0}, "structure": {"cell": {"a": 5.682, "b": 12.537, "c": 13.965}, "sites": [["Rb", "4c", 0, 0.1979, 0.25], ["Rb", "8f", 0, 0.0526, 0.615], ["Rb", "8f", 0, 0.3392, 0.5273], ["O", "8f", 0, 0.1456, 0.0582], ["Br", "4c", 0, 0.4815, 0.25]], "relaxed_in": "r²SCAN+rVV10", "starting_structure": "a calculated one from the Alexandria database"}, "ground_state": {"method": "r²SCAN+rVV10", "program": "dft", "energy_above_hull_meV_per_atom": 55, "magnetic_order": "none"}, "notes_on_the_results": {"notes": ["The valence band comes within 0.02 eV of its top at Γ too.", "Holes, whose edge lies at the zone-boundary point k = (0, 1, 0): 2.37 mₑ along a, 7.12 along c and 61 along b, with a harmonic mean of 5.19. Their band comes within 0.02 eV of that edge at Γ, where the gap counts as direct. Their density-of-states mass, with all bands and valleys, is 11.0 mₑ. At the edge's own wavevector, the next band lies 0.04 eV lower. Among the states within 0.1 eV of the edge, that vertical distance falls to zero.", "The gap of these bands, 0.81 eV, is well under HSE06's with spin–orbit coupling, 1.67, so their edges may be other states than the real ones, or have other shapes.", "A check of the slopes at some points suggests that the interpolation makes the holes about 10% too heavy.", "The remaining notes are on the crystal's structure and ground state.", "The crystal's relaxation moved far from the starting structure.", "At its size, the gap in r²SCAN+rVV10 is typically 20 to 40% too narrow, by our tests, and can be under half the real one."], "on_the_method": {"known_error": "We have no test on bands as narrow as its holes', whose masses depend strongly on the functional, and whose real carriers often hop as small polarons."}}, "run_times": {"this_property": ["r²SCAN+rVV10 single point with band energies, 6 runs (16 atoms, 48 k-points): from 11 s (bands at 34 k-points) to 40 s (bands at 320 k-points) on 16 vCPUs, summing to 2.4 min.", "BoltzTraP2, band interpolation and Boltzmann transport (16 atoms, 12 bands, 446 irreducible k-points): 12 s on 4 vCPUs (AMD EPYC).", "Together these used 39 vCPU-minutes."]}}